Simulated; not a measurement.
{"material": "amorphous SiO₂/largely crystalline HfO₂ with an oxide layer of 50% In and 50% Sn", "family": "dipole layers between amorphous silica and largely crystalline hafnia", "design": {"dopant": "Sn", "codopant": "In", "share": 50}, "added_cations_1e14_per_cm2": {"In": 3.63, "Sn": 3.63}, "method": "Learned potentials made this structure. NEP89 quenched the two films, and PET-MAD relaxed them, and then, with every mass set to 25 u, melted the middle of the stack at 5000 K, held it at 3200 K for 4.5 ps, cooled it to 1400 K in 9 ps and then to 100 K, and relaxed it. r²SCAN at 500 eV (PAW, Γ point, dipole correction) then relaxed it for up to 12 steps, towards 0.12 eV/Å. Atoms tagged 0 stayed where the potentials put them, and those tagged 2 moved as one body. The undoped stacks' and crystalline oxides' values were calculated beforehand in the DFT code, with the same PAW files. A threshold shift is the vacuum step of a blank, which is the same stack with a layer of HfO₂, less this stack's.", "check_against_measurements": "This method missed its check: for six elements, differences between mean shifts were 0.32 V off, where 0.25 was allowed and predicting no change gives 0.44. That supports a large change's direction, and not its size. The other quantities are unchecked. No measured shift was compared for In. No measured shift was compared for Sn.", "limits": "There is no silicon channel, gate metal or fixed charge, and the layer was put at the interface by hand. The potentials have no explicit long-range electrostatics. PET-MAD's energies favour large dipoles more than r²SCAN's do, so it probably exaggerates differences between layers. The slab's free faces can set its gap. The melt's height is fixed by an assumed volume for each oxide, which the added thickness mostly repeats.", "note": "This is one small glass. Its step scatters from glass to glass by 0.6 to 1.2 V, depending on the layer, so only the mean of many is a prediction. A state's shares are as the DFT code divides it among the atoms, and another division would give other shares.", "zero_of_the_shifts": "The blank only adds HfO₂ to HfO₂, which should shift nothing, yet its vacuum step lies 0.26 ± 0.05 V from that of the stack with no layer, for an unknown cause. So the zero of these shifts is unsure by about that much, and those from the blank were mostly more negative than the measured ones. This layer's mean shift is negative from the blank and positive from the stack with no layer, so the calculation doesn't show which way it moves a threshold.", "threshold_shift_of_all_cells_V": {"mean": -0.106, "standard_error": 0.069, "cells": 125, "mean_from_the_stack_with_no_layer": 0.149}, "left_out_of_the_mean_because": "the gap was under 0.2 eV", "r2SCAN": {"vacuum_step_hafnia_less_silica_eV": -0.843, "slab_gap_eV": 0.015, "highest_filled_state_shares": {"O": 0.93, "Si": 0.0, "Hf": 0.04, "Sn": 0.03, "In": 0.0}, "lowest_empty_state_shares": {"O": 0.62, "Si": 0.0, "Hf": 0.04, "Sn": 0.33, "In": 0.01}, "threshold_shift_V": -0.677, "largest_force_left_eV_per_angstrom": 0.102, "dopants": {"In": {"effective_coordination_number": 4.74, "oxygen_bond_angstrom": 2.113, "share_of_its_oxygens_on_Si": 0.18, "share_of_its_oxygens_on_Hf": 0.76}, "Sn": {"effective_coordination_number": 3.85, "oxygen_bond_angstrom": 1.989, "share_of_its_oxygens_on_Si": 0.56, "share_of_its_oxygens_on_Hf": 0.44}}, "Si_O_Si_bridges": 40, "oxygens_on_one_Si": 16, "O_O_bonds": 0}, "structure_from_the_learned_potentials": {"cell_angstrom": [10.5, 10.5, 29.0], "elements": "O Si O Si O O O Si O O Si Si O O Si Si O Si O Si O O O O O O Si O O Si Si O Si O O O O O O O O O Si O Si Si Si Si O O O O O O O O Si Si O O O O Si Si O O Si O O O O Si O O Hf O Hf O O O O O O O Hf Hf O Hf O O O O O O O O O O O Hf O Hf O O O Hf Hf O Hf O Hf O O O O Hf O O O O O Hf Hf Hf O Hf O Hf O O O O O Hf Hf O Hf Hf Hf O Hf O Hf O O O O Sn In O O In O Sn O O O O O In O O Sn O In Sn", "tags": "1001101011100111000101100011100111001000000110010111100010001011001111101211211111111112221221112222222121112221222121212221111122212112222111221111111111111111111111", "positions_angstrom": [[4.362, 3.457, 11.42], [8.084, 5.656, 6.505], [2.458, 1.23, 7.701], [2.202, 1.109, 11.482], [4.069, 6.384, 9.921], [4.621, 7.228, 5.41], [2.258, 3.326, 9.725], [8.967, 0.831, 7.089], [3.516, 7.673, 12.303], [6.155, 8.459, 10.633], [3.924, 4.224, 12.751], [7.81, 8.662, 6.706], [7.625, 8.585, 8.339], [9.872, 4.216, 9.934], [3.08, 6.639, 11.197], [6.735, 9.356, 9.448], [8.011, 5.58, 8.133], [2.859, 3.557, 5.672], [8.404, 7.239, 6.178], [8.713, 5.214, 12.21], [5.014, 1.647, 7.147], [10.368, 5.12, 12.503], [1.091, 5.814, 15.723], [6.356, 9.006, 6.074], [0.539, 3.223, 7.869], [4.599, 8.04, 7.873], [5.059, 2.089, 11.009], [7.992, 3.775, 12.224], [6.17, 7.447, 13.024], [5.016, 5.669, 5.824], [3.93, 6.607, 8.299], [7.611, 0.035, 10.161], [1.207, 7.394, 9.081], [2.729, 5.204, 11.972], [9.648, 1.973, 6.14], [4.716, 5.544, 7.402], [1.372, 0.786, 10.113], [10.43, 6.488, 8.857], [6.643, 5.344, 5.74], [5.637, 10.237, 8.663], [2.336, 6.854, 8.057], [2.965, 3.714, 7.283], [6.07, 1.26, 8.294], [8.79, 1.322, 12.193], [6.35, 8.78, 12.241], [10.417, 3.417, 6.35], [4.815, 8.59, 6.344], [7.676, 7.77, 16.78], [9.85, 0.458, 8.383], [9.938, 9.812, 10.853], [7.866, 9.359, 12.468], [3.19, 3.58, 14.014], [1.632, 7.034, 10.605], [3.967, 4.629, 5.077], [7.546, 1.38, 7.647], [0.984, 8.976, 8.949], [8.573, 10.406, 11.464], [3.644, 0.997, 6.559], [3.87, 9.921, 6.129], [9.304, 4.615, 6.12], [6.232, 1.797, 12.063], [1.226, 3.705, 5.368], [9.15, 5.583, 9.383], [7.596, 2.297, 12.779], [8.76, 9.914, 6.301], [3.258, 1.998, 5.312], [0.26, 10.283, 9.536], [5.28, 9.875, 12.771], [5.759, 2.219, 9.552], [3.79, 1.065, 11.057], [6.372, 7.755, 15.815], [2.073, 2.758, 8.235], [7.354, 4.878, 19.651], [3.324, 9.127, 22.101], [6.072, 5.096, 18.158], [7.77, 6.49, 17.803], [1.572, 8.013, 22.387], [1.285, 0.014, 19.671], [8.158, 0.247, 19.669], [2.512, 7.223, 17.813], [3.342, 9.577, 18.206], [8.401, 7.918, 20.294], [3.222, 1.667, 18.193], [9.528, 3.876, 15.573], [3.563, 0.554, 19.766], [3.658, 6.783, 19.684], [10.379, 7.304, 18.46], [10.322, 0.1, 23.49], [8.571, 4.197, 23.916], [5.07, 4.197, 23.923], [4.673, 5.01, 19.779], [8.574, 1.391, 23.865], [1.574, 9.451, 23.914], [5.13, 8.12, 20.331], [3.575, 9.484, 15.281], [1.584, 2.627, 20.2], [10.321, 9.127, 22.1], [8.571, 9.449, 23.916], [5.072, 6.64, 23.866], [3.323, 5.347, 23.492], [10.319, 1.35, 21.905], [3.324, 0.096, 23.492], [1.569, 6.641, 23.859], [8.685, 2.618, 20.324], [1.568, 1.393, 23.862], [10.396, 1.564, 19.753], [1.279, 8.763, 18.62], [7.473, 9.057, 17.708], [6.822, 0.098, 23.492], [3.324, 3.877, 22.101], [8.57, 2.762, 22.39], [4.359, 4.116, 17.417], [6.818, 3.878, 22.102], [3.324, 1.35, 21.91], [5.072, 9.448, 23.919], [8.877, 6.056, 19.496], [6.817, 6.601, 21.91], [1.967, 7.915, 20.303], [6.82, 9.129, 22.1], [1.861, 3.828, 17.183], [10.322, 6.599, 21.906], [8.571, 8.012, 22.39], [6.82, 5.346, 23.494], [6.902, 1.836, 19.671], [5.091, 6.873, 18.116], [10.146, 6.492, 14.559], [6.577, 4.908, 16.036], [3.309, 3.613, 19.092], [1.575, 4.199, 23.916], [3.323, 6.6, 21.908], [5.075, 1.391, 23.868], [0.438, 8.128, 14.002], [8.573, 6.638, 23.86], [1.005, 5.719, 17.814], [6.937, 9.134, 19.616], [10.323, 3.875, 22.1], [5.072, 8.01, 22.391], [1.574, 2.761, 22.388], [10.323, 5.347, 23.489], [8.433, 6.05, 10.806], [6.125, 6.157, 14.48], [1.456, 1.452, 15.349], [5.071, 2.76, 22.392], [6.82, 1.352, 21.908], [1.512, 2.433, 12.128], [5.543, 0.159, 19.544], [4.79, 2.435, 20.192], [3.498, 9.331, 13.316], [3.242, 4.656, 15.736], [2.065, 10.434, 12.605], [9.012, 7.676, 15.813], [2.582, 0.345, 16.63], [7.421, 2.122, 14.345], [0.982, 4.025, 11.119], [6.86, 2.773, 17.911], [4.18, 6.415, 15.206], [0.902, 9.514, 16.742], [8.296, 5.968, 13.602], [10.026, 4.709, 18.606], [7.642, 3.151, 16.054], [10.132, 1.731, 17.812], [5.261, 4.936, 13.211], [10.128, 9.731, 15.104], [2.186, 5.26, 19.396], [4.211, 7.97, 16.625], [0.404, 2.752, 16.345]]}, "structure_after_r2SCAN": {"cell_angstrom": [10.5, 10.5, 29.0], "elements": "O Si O Si O O O Si O O Si Si O O Si Si O Si O Si O O O O O O Si O O Si Si O Si O O O O O O O O O Si O Si Si Si Si O O O O O O O O Si Si O O O O Si Si O O Si O O O O Si O O Hf O Hf O O O O O O O Hf Hf O Hf O O O O O O O O O O O Hf O Hf O O O Hf Hf O Hf O Hf O O O O Hf O O O O O Hf Hf Hf O Hf O Hf O O O O O Hf Hf O Hf Hf Hf O Hf O Hf O O O O Sn In O O In O Sn O O O O O In O O Sn O In Sn", "tags": "1001101011100111000101100011100111001000000110010111100010001011001111101211211111111112221221112222222121112221222121212221111122212112222111221111111111111111111111", "positions_angstrom": [[4.376, 3.444, 11.419], [8.084, 5.656, 6.505], [2.458, 1.23, 7.701], [2.216, 1.071, 11.493], [4.082, 6.355, 9.91], [4.621, 7.228, 5.41], [2.295, 3.317, 9.722], [8.967, 0.831, 7.089], [3.588, 7.628, 12.286], [6.192, 8.449, 10.61], [3.938, 4.209, 12.746], [7.81, 8.662, 6.706], [7.625, 8.585, 8.339], [9.893, 4.221, 9.96], [3.098, 6.619, 11.178], [6.744, 9.365, 9.433], [8.011, 5.58, 8.133], [2.859, 3.557, 5.672], [8.404, 7.239, 6.178], [8.757, 5.199, 12.182], [5.014, 1.647, 7.147], [10.422, 5.063, 12.515], [1.351, 5.727, 15.684], [6.356, 9.006, 6.074], [0.539, 3.223, 7.869], [4.599, 8.04, 7.873], [5.084, 2.072, 11.033], [8.01, 3.781, 12.183], [6.305, 7.362, 12.912], [5.016, 5.669, 5.824], [3.93, 6.607, 8.299], [7.62, 0.04, 10.15], [1.21, 7.396, 9.079], [2.742, 5.185, 11.961], [9.648, 1.973, 6.14], [4.716, 5.544, 7.402], [1.402, 0.774, 10.111], [10.43, 6.488, 8.857], [6.643, 5.344, 5.74], [5.637, 10.237, 8.663], [2.336, 6.854, 8.057], [2.965, 3.714, 7.283], [6.07, 1.26, 8.294], [8.848, 1.342, 12.1], [6.442, 8.741, 12.206], [10.417, 3.417, 6.35], [4.815, 8.59, 6.344], [7.97, 7.741, 16.67], [9.85, 0.458, 8.383], [9.968, 9.796, 10.834], [7.941, 9.362, 12.452], [3.171, 3.585, 14.009], [1.648, 7.028, 10.602], [3.967, 4.629, 5.077], [7.546, 1.38, 7.647], [0.984, 8.976, 8.949], [8.609, 10.407, 11.422], [3.644, 0.997, 6.559], [3.87, 9.921, 6.129], [9.304, 4.615, 6.12], [6.254, 1.804, 12.105], [1.226, 3.705, 5.368], [9.162, 5.583, 9.374], [7.666, 2.287, 12.733], [8.76, 9.914, 6.301], [3.258, 1.998, 5.312], [0.278, 10.288, 9.52], [5.384, 9.828, 12.771], [5.769, 2.196, 9.574], [3.818, 1.038, 11.115], [6.676, 7.738, 15.7], [2.073, 2.758, 8.235], [7.654, 4.87, 19.568], [3.68, 9.094, 21.985], [6.372, 5.078, 18.032], [8.114, 6.441, 17.661], [1.928, 7.98, 22.271], [1.563, 0.008, 19.47], [8.482, 0.24, 19.554], [2.828, 7.163, 17.733], [3.627, 9.546, 18.075], [8.738, 7.904, 20.176], [3.584, 1.63, 18.074], [9.799, 3.976, 15.435], [3.923, 0.524, 19.674], [4.012, 6.745, 19.592], [10.704, 7.25, 18.384], [10.679, 0.067, 23.374], [8.928, 4.165, 23.8], [5.426, 4.164, 23.807], [5.021, 4.979, 19.669], [8.93, 1.359, 23.748], [1.931, 9.419, 23.797], [5.466, 8.097, 20.221], [3.723, 9.499, 15.208], [1.945, 2.58, 20.074], [10.678, 9.095, 21.984], [8.927, 9.417, 23.799], [5.428, 6.608, 23.75], [3.68, 5.314, 23.376], [10.676, 1.318, 21.789], [3.68, 0.064, 23.376], [1.925, 6.609, 23.742], [9.008, 2.612, 20.204], [1.924, 1.36, 23.746], [10.722, 1.571, 19.627], [1.604, 8.7, 18.558], [7.812, 9.029, 17.597], [7.179, 0.065, 23.376], [3.681, 3.845, 21.985], [8.927, 2.729, 22.274], [4.614, 4.157, 17.313], [7.174, 3.846, 21.986], [3.68, 1.318, 21.794], [5.429, 9.416, 23.803], [9.196, 6.047, 19.404], [7.173, 6.568, 21.794], [2.322, 7.906, 20.201], [7.176, 9.096, 21.984], [2.121, 3.737, 17.116], [10.678, 6.567, 21.789], [8.927, 7.98, 22.273], [7.177, 5.314, 23.378], [7.231, 1.823, 19.573], [5.437, 6.881, 18.014], [10.366, 6.158, 14.474], [6.832, 4.894, 15.933], [3.64, 3.564, 19.018], [1.931, 4.167, 23.799], [3.68, 6.568, 21.792], [5.432, 1.359, 23.752], [0.715, 7.842, 13.887], [8.93, 6.606, 23.743], [1.33, 5.645, 17.795], [7.282, 9.125, 19.511], [10.68, 3.843, 21.984], [5.428, 7.978, 22.275], [1.93, 2.729, 22.272], [10.679, 5.315, 23.373], [8.482, 6.068, 10.812], [6.28, 6.132, 14.405], [1.49, 1.306, 15.248], [5.428, 2.728, 22.276], [7.177, 1.32, 21.792], [1.511, 2.394, 12.13], [5.87, 0.13, 19.411], [5.127, 2.399, 20.068], [3.59, 9.306, 13.252], [3.465, 4.725, 15.674], [2.088, 10.364, 12.598], [9.337, 7.676, 15.7], [2.81, 0.384, 16.554], [7.629, 2.08, 14.31], [1.031, 3.989, 11.096], [7.149, 2.823, 17.829], [4.381, 6.501, 15.167], [1.17, 9.429, 16.649], [8.408, 5.915, 13.615], [10.333, 4.659, 18.575], [7.908, 3.158, 15.961], [10.329, 1.769, 17.685], [5.282, 4.874, 13.261], [10.555, 9.345, 15.033], [2.523, 5.211, 19.344], [4.504, 8.035, 16.578], [0.636, 2.771, 16.229]]}, "run_times": ["melt and quench of 2 cells with the learned potential PET-MAD, 64 runs (166 atoms): 2,500 to 6,075 s each on 4 vCPUs (AMD EPYC, Intel Xeon).", "r²SCAN relaxation, 127 runs (166 atoms): 131 to 1,155 s each on 16 vCPUs (AMD EPYC, Intel Xeon).", "HSE06 single point, 4 runs (166 atoms): 437 to 1,219 s each on 16 vCPUs (AMD EPYC, Intel Xeon)."]}